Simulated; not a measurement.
{"formula": "Ti5Si3", "space_group": "P6_3/mcm", "property": "relaxed structure and ground state", "method": {"name": "LDA", "program": "dft", "in_general": "The crystal is relaxed with density functional theory in a plane-wave PAW code, using LDA, the local density approximation, with spin. DFT starts from a learned potential's guess (PET-MAD or PET-OMat) where that lies near the starting structure, and from the starting structure too where the guess goes far. A few collinear magnetic orders are tried wherever a moment survives, and the relaxation keeps the starting symmetry unless such an order lowers it. All this is at 0 K, for perfectly ordered crystals, without zero-point energy, spin–orbit coupling, a Hubbard U or long-range dispersion forces.", "caveats": ["Its PAW files were made for PBE, and in tests two programs' LDA formation energies typically differed by 0.01 eV per atom, and by 0.02 in oxides."]}, "values": {"volume_Å3_per_atom": 14.65, "density_g_per_cm3": 4.58, "formation_energy_eV_per_atom": -0.824, "band_gap_eV": 0.0, "magnetic_order": "none"}, "structure": {"cell": {"a": 7.346, "c": 5.017}, "sites": [["Ti", "4d", "1/3", "2/3", 0], ["Ti", "6g", 0.2493, 0, 0.25], ["Si", "6g", 0.6079, 0, 0.25]], "relaxed_in": "LDA", "starting_structure": "a measured one from the Crystallography Open Database", "before_relaxation": {"space_group": "P6_3/mcm", "cell": {"a": 7.465, "c": 5.162}, "sites": [["Ti", "4d", "1/3", "2/3", 0], ["Ti", "6g", 0.23, 0, 0.25], ["Si", "6g", 0.6, 0, 0.25]]}}, "measured": ["Measured at an unlisted temperature: a = 7.465 Å and c = 5.162 Å (Journal of Metals 3, 772, 1951; COD 1541130). The relaxed volume is 5.9% smaller. In the measured cell, the relaxed fractional coordinates put every atom within 0.15 Å of its measured place."], "notes_on_the_results": {"notes": ["Relaxed Ti₅Si₃: space group P6_3/mcm, 16 atoms in the primitive cell, 14.65 Å³ per atom, 4.58 g/cm³", "Neighbours: Ti1 has 8 Ti (2 at 2.51 and 6 at 3.08 Å) and 6 Si at 2.59 Å. Ti2 has 5 Si (2 at 2.53, 1 at 2.63 and 2 at 2.72 Å) and 10 Ti (4 at 3.08, 4 at 3.11 and 2 at 3.17 Å). Si has 9 Ti at 2.53 to 2.72 Å and 2 Si at 2.97 Å.", "Formation energy: −0.824 eV per atom, from ω-Ti (space group P6/mmm; LDA puts this form 24 meV per atom lower than hcp Ti) and Si (space group Fd-3m).", "Magnetism: no moments. No lower state came from starting with parallel spins.", "Band gap (LDA): none, so it is a metal. The density of states at the Fermi level, averaged over about 0.1 eV, is 0.51 per eV per atom."]}, "run_times": {"this_calculation": ["LDA single point, 5 runs (16 atoms): from 8 s (80 k-points, spin-polarised) to 18 s (490 k-points) on 4 vCPUs (Intel Xeon), summing to 58 s.", "LDA relaxation (16 atoms, 200 k-points, 6 steps): 15 s on 4 vCPUs (Intel Xeon).", "LDA single point with band energies (16 atoms, 216 k-points, bands at 104 k-points): 7 s on 16 vCPUs (AMD EPYC).", "Together these used 6.7 vCPU-minutes."]}}